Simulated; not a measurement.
{"formula": "CsNaSeF6", "space_group": "P312", "property": "Bader charges", "method": {"name": "r²SCAN, with Bader's analysis of the density", "program": "our DFT code", "known_error": "In our tests on over 100 crystals, our DFT code's and VASP's mean charges of an element differed by 0.01 e in the median, and by about 0.3 e at most, in perchlorates, where our DFT code's match a calculation with all the electrons."}, "notes": ["A Bader charge is not an oxidation state: in a salt it's usually smaller, and in an alloy it also counts how the atoms share the space.", "Our own script averages the atoms' charges, and gives any maximum of the density on a bond between two like atoms of a non-metal or metalloid to those atoms.", "The remaining notes are on the crystal's structure and ground state.", "The gap of a halide in r²SCAN is typically 25 to 35% too narrow, by our tests."], "values": {"mean_charges_e": {"Cs": 0.95, "Na": 0.91, "Se": 2.33, "F": -0.7}, "mean_basin_volumes_Å3": {"Cs": 37.9, "Na": 8.4, "Se": 9.7, "F": 17.6}}, "structure": {"cell": {"a": 5.761, "c": 6.33}, "sites": [["Cs", "1a", 0, 0, 0], ["Na", "1d", "1/3", "2/3", 0.5], ["Se", "1f", "2/3", "1/3", 0.5], ["F", "6l", 0.4015, 0.0449, 0.6761]], "relaxed_in": "r²SCAN", "starting_structure": "a calculated one from the Alexandria database"}, "ground_state": {"method": "r²SCAN", "program": "our DFT code", "energy_above_hull_meV_per_atom": 75, "magnetic_order": "none"}, "notes_on_the_results": {"notes": ["The basins leave out 11% of the cell, where the density is under 0.001 electrons per bohr³."]}, "run_times": {"this_property": ["Our DFT code, r²SCAN single point with Bader charges (9 atoms, 294 k-points): 35 s on 4 vCPUs (Intel Xeon)."]}}